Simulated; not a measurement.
{"formula": "Nb3Cu3C", "space_group": "Fd-3m", "property": "relaxed structure and formation energy", "method": {"name": "r²SCAN", "program": "dft", "known_error": "On alloys and other crystals with few anions or none in our tests, it missed measured formation enthalpies by 0.05 eV per atom and volumes by 1.5% on average. Its competing phases and elements may have used any of our builds. Put on one zero, their energies agreed within 0.13 meV per atom in nine of ten, but about one magnetic run in fifty ended in another state."}, "notes": ["A learned potential took the relaxation's first steps, and DFT finished it. No distortion of lower symmetry was looked for, except any that an order of spins or orbitals brings, so the crystal may be unstable against one.", "The hull is built from a list of measured and predicted phases of these elements, in the same method. Most of those were relaxed by a learned potential and then loosely by DFT, which in a few left the potential's cell as it was.", "In our tests the cohesive energies of 22 transition metals missed by 0.4 eV per atom on average, and a compound carries its elements' errors in proportion.", "The states at the Fermi level are averaged over about 0.1 eV.", "A label such as Cu1 counts that element's sites, in the structure's order.", "The formation energy is relative to bcc Nb, fcc Cu and graphite.", "Our list of phases has no other structure of this formula, so none was compared."], "values": {"formation_energy_eV_per_atom": -0.221, "energy_above_hull_meV_per_atom": 41, "cohesive_energy_eV_per_atom": 5.73, "band_gap_eV": 0.0, "states_at_fermi_level_per_eV_per_atom": 0.5, "unenhanced_sommerfeld_coefficient_mJ_per_K2_per_mol_of_atoms": 1.18, "density_g_per_cm3": 8.36, "volume_Å3_per_atom": 13.65, "magnetic_order": "none", "dimensions_of_bonding": 3, "is_polar": false, "nearest_neighbours_Å": {"Nb–C": 2.15, "Cu–Cu": 2.48}, "neighbours": {"Nb": "2 C at 2.15 Å (143° apart), 6 Cu (2 at 2.77, 2 at 3.00 and 2 at 3.01 Å) and 8 Nb (4 at 3.00 and 4 at 3.07 Å)", "Cu1": "6 Cu at 2.48 Å and 6 Nb at 3.00 Å [icosahedron]", "Cu2": "6 Cu (3 at 2.48 and 3 at 2.62 Å) and 6 Nb (3 at 2.77 and 3 at 3.01 Å) [icosahedron]", "C": "6 Nb at 2.15 Å [CNb₆ octahedron]"}, "lowest_mixture_of_other_formulas": [{"formula": "Nb2C", "space_group": "Pnma", "share_of_atoms": 0.429, "formation_energy_eV_per_atom": -0.591, "structure_is_from": "the Materials Project"}, {"formula": "NbCu2", "space_group": "P6/mmm", "share_of_atoms": 0.429, "formation_energy_eV_per_atom": -0.02, "structure_is_by_analogy": true}, {"formula": "Cu", "share_of_atoms": 0.143}], "energy_above_that_mixture_meV_per_atom": 41}, "structure": {"origin_choice": 2, "cell": {"a": 11.521}, "sites": [["Nb", "48f", 0.4409, 0.125, 0.125], ["Cu", "16c", 0, 0, 0], ["Cu", "32e", 0.2054, 0.2054, 0.2054], ["C", "16d", 0.5, 0.5, 0.5]], "relaxed_in": "r²SCAN", "before_relaxation": {"source": "a calculated one from the Alexandria database", "space_group": "Fd-3m", "origin_choice": 2, "cell": {"a": 11.614}, "sites": [["Nb", "48f", 0.4422, 0.125, 0.125], ["Cu", "16c", 0, 0, 0], ["Cu", "32e", 0.2061, 0.2061, 0.2061], ["C", "16d", 0.5, 0.5, 0.5]]}}, "notes_on_the_results": {"notes": ["No lower state came from starting with parallel or opposed spins."]}, "run_times": {"relaxation_and_ground_state": ["The learned potential PET-MAD, first guess at the structure, which DFT may not use (28 atoms): 15 s on 4 vCPUs (AMD EPYC).", "r²SCAN single point, 4 runs (28 atoms): from 20 s (5×5×5 k-mesh, light settings) to 36 s (6×6×6 k-mesh) on 4 vCPUs (Intel Xeon), summing to 2.0 min.", "r²SCAN single point, 9 runs (spin-polarised, light settings): from 8 s (28 atoms, 5×5×5 k-mesh) to 87 s (56 atoms, 54 k-points) on 16 vCPUs, summing to 3.8 min.", "r²SCAN relaxation (28 atoms, 5×5×5 k-mesh, 5 steps): 8 s on 16 vCPUs (AMD EPYC).", "r²SCAN single point with band energies (28 atoms, 5×5×5 k-mesh, bands at 29 k-points): 16 s on 16 vCPUs (Intel Xeon).", "Together these used 76 vCPU-minutes."]}}